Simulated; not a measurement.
{"formula": "SrZn5", "space_group": "Cmcm", "property": "orbital make-up of the electronic states", "method": {"name": "r²SCAN, with Löwdin's projections of the states", "program": "our DFT code", "known_error": "In our tests on 61 crystals, our DFT code and VASP agreed within 0.05 eV on a centre and 1 point on a share nine times in ten, but another choice of orbitals often changes a share by 10 to 60% of itself, and typically moves a centre by 0.1 eV, or by 0.3 for an early metal's d and 0.7 for a metal's p."}, "notes": ["Our DFT code projects the states on free atoms' orbitals, made orthogonal by Löwdin's method, and our own script averages over energy, so counts and shares are approximate.", "A shell's centre is the mean energy of the middle 80% of its filled states, over all its element's atoms, and its marks are the means around their 10% and 90% points. Its count includes its share of the bonds, so a formally empty shell has one too.", "In our tests against measurement (in arXiv:1505.05245 and arXiv:2007.11150), r²SCAN put the d states of Zn and Cd 1.6 to 3.2 eV too high.", "Energies are from the Fermi level, and states are counted down to −17 eV. A shell may have gaps between its marks, so its centre is a mean and needn't be a level. Weight in a distant band can pull a mark far out, and the centre too.", "Densities of states are of both spins, and are converged to about 5%, except beside narrow peaks and in dips. Those at the Fermi level are averaged over about 0.1 eV, so beside a steep edge they take in its tail.", "The empty d shell of Sr is projected on for the shares, and not for the counts.", "The d shell of Sr is wide enough to take in part of the neighbours' states, so its weight at the Fermi level can be too high."], "caution": "Some of these results are doubtful; see the notes after them.", "structure": {"cell": {"a": 10.337, "b": 8.344, "c": 5.203}, "sites": [["Sr", "4c", 0, 0.1761, 0.25], ["Zn", "4c", 0, 0.5751, 0.25], ["Zn", "8e", 0.2893, 0, 0], ["Zn", "8g", 0.1881, 0.7724, 0.25]], "relaxed_in": "r²SCAN", "starting_structure": "a calculated one from the Alexandria database"}, "values": {"filled_shells": {"Zn 3d": {"electrons_per_atom": 10.0, "centre_eV": -7.53, "lower_mark_eV": -8.2, "upper_mark_eV": -7.0}}, "states_at_the_fermi_level_per_eV_per_atom": 0.36, "mean_states_per_eV_per_atom_in_ranges_from_the_fermi_level": {"−1.5 to 0 eV": 0.39, "−0.3 to 0 eV": 0.39, "0 to 0.3 eV": 0.31, "0 to 1.5 eV": 0.23}, "shares_at_the_fermi_level_percent": {"Sr 4d": 33, "Zn 3d": 2, "the rest": 66}, "states_at_the_fermi_level_per_eV_per_atom_of_its_element": {"Sr 4d": 0.72, "Zn 3d": 0.007}}, "ground_state": {"method": "r²SCAN", "program": "our DFT code", "energy_above_hull_meV_per_atom": 0, "magnetic_order": "none"}, "notes_on_the_results": {"notes": ["Within 1.5 eV of the Fermi level the density of states, per eV and atom and averaged over about 0.1 eV, is highest (0.44) at −0.40 eV. It stays above half of that from −1.98 to +0.53 eV, which reaches beyond those 1.5 eV. Within 1.5 eV of the Fermi level it is lowest (0.15) at +0.80 eV.", "The rest of the states lies in shells that aren't named, such as most elements' outer s, or in no orbital, as between the atoms. At the Fermi level it is so large that the named shells are a poor description. Most metals' empty p shells aren't projected on, so their neighbours' counts and shares take in part of that weight."]}, "run_times": {"this_property": ["Our DFT code, r²SCAN single point with density of states, 2 runs (12 atoms, 252 k-points, 1,300-point k-mesh for the density of states): 38 to 47 s each on 16 vCPUs (Intel Xeon).", "Of these, the runs added for the analysis of the shells (methods run: r²SCAN) used 13 vCPU-minutes.", "Of these, the runs added for the analysis of the Fermi level (methods run: r²SCAN) used 10 vCPU-minutes.", "A calculation may also rest on runs that weren't added for it."]}}